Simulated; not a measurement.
{"formula": "CaSeO4", "space_group": "I4_1/amd", "property": "refractive index and optical absorption", "method": {"name": "r²SCAN by independent particles, moved to HSE06's gap, without excitons, local fields, phonons or spin–orbit coupling", "program": "dft", "known_error": "In our tests on 54 crystals with direct gaps over 1.2 eV, it missed the refractive index measured below the gap by 3% on average, while Abbe numbers were about a quarter too high, and absorption near the edge was often only half the measured."}, "notes": ["The remaining notes are on the crystal's structure and ground state.", "The gap in r²SCAN is typically 20 to 30% too narrow, by our tests."], "structure": {"origin_choice": 2, "cell": {"a": 7.219, "c": 6.324}, "sites": [["Ca", "4a", 0, 0.75, 0.125], ["Se", "4b", 0, 0.25, 0.375], ["O", "16h", 0, 0.072, 0.2129]], "relaxed_in": "r²SCAN", "starting_structure": "a calculated one from the Open Quantum Materials Database"}, "values": {"refractive_index_at_long_wavelengths": 1.71, "electronic_permittivity": 2.92, "refractive_index_at_589_nm": 1.73, "refractive_index_at_589_nm_by_polarisation": {"across c": 1.7, "along c": 1.78}, "birefringence_at_long_wavelengths": 0.079, "birefringence_at_589_nm": 0.083, "abbe_number": 58, "onset_of_direct_absorption_at_1_per_μm_eV": 6.45, "onset_above_band_gap_eV": 0.62, "onset_of_direct_absorption_at_10_per_μm_eV": 7.02, "direct_absorption_at_589_nm_per_μm": 0, "efficiency_of_an_ideal_solar_cell_0.5_μm_thick_by_direct_absorption_percent": 0.0}, "ground_state": {"method": "r²SCAN", "program": "dft", "energy_above_hull_meV_per_atom": 0, "magnetic_order": "none"}, "notes_on_the_results": {"notes": ["Every transition is moved up by 1.33 eV, which makes the least direct gap 5.84 eV, as in HSE06. That is also its band gap.", "The transition across r²SCAN's least direct gap, at Γ, is forbidden or nearly so: its Kane energy 2|p|²/m is under 0.01 eV. The first transition at that point whose mean Kane energy is 1 eV or more lies 0.60 eV higher.", "Direct absorption that is under 1 per μm, but can still matter in a thick piece, begins at the least direct gap of 5.84 eV.", "The polarisations' onsets lie close together: their spread, from where one reaches 1 per μm to where all do, is 0.02 eV.", "Up to 13 eV, the mean ε₂, smoothed by 0.1 eV, has peaks of 2.0 at 8.3 eV, 3.8 at 9.8 eV and 4.2 at 12.0 eV.", "The onsets share the error of HSE06's gap. In our tests on crystals other than halides to which it gave 4 to 6 eV, HSE06 missed 14 measured band gaps by 0.4 eV on average, nearly always too narrow, and 28 edges of absorption by as much, either way."]}, "run_times": {"this_property": ["HSE06 single point with band energies (12 atoms, 3×3×3 k-mesh, bands at 4 k-points): 11 s on 16 vCPUs (AMD EPYC).", "r²SCAN single point with independent-particle optics (12 atoms, 5×5×5 k-mesh, 97 bands, k·p interpolation between the k-points): 35 s on 4 vCPUs (AMD EPYC).", "r²SCAN single point with independent-particle optics (12 atoms, 5×5×5 k-mesh, 1 k-point for the optics, 33 empty bands): 9 s on 4 vCPUs (AMD EPYC).", "Together these used 5.9 vCPU-minutes."]}}